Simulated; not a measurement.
{"formula": "Ba2BiGaO6", "space_group": "R-3m", "property": "orbital make-up of the electronic states", "method": {"name": "r²SCAN, with Löwdin's projections of the states", "program": "our DFT code", "known_error": "In our tests on 61 crystals, our DFT code and VASP agreed within 0.05 eV on a centre and 1 point on a share nine times in ten, but another choice of orbitals often changes a share by 10 to 60% of itself, and typically moves a centre by 0.1 eV, or by 0.3 for an early metal's d and 0.7 for a metal's p."}, "notes": ["Our DFT code projects the states on free atoms' orbitals, made orthogonal by Löwdin's method, and our own script averages over energy, so counts and shares are approximate.", "A shell's centre is the mean energy of the middle 80% of its filled states, over all its element's atoms, and its marks are the means around their 10% and 90% points. Its count includes its share of the bonds, so a formally empty shell has one too.", "What a shell has below the lowest energy that is counted, as in the 2s bands of N, O and F, is left out, so its count can be short.", "Energies are from the valence-band top, and states are counted down to −12 eV, or −17 for Ba 5p, Bi 6s and Ga 4s. A shell may have gaps between its marks, so its centre is a mean and needn't be a level. Weight in a distant band can pull a mark far out, and the centre too.", "The shares of the highest filled and the lowest empty state are means over any states that are degenerate with them. Those within 0.3 eV can differ, since a flatter band nearby can outweigh that state.", "The rest of the states lies in shells that aren't named, such as most elements' outer s, or in no orbital, as between the atoms. Most metals' empty p shells aren't projected on, so their neighbours' counts and shares take in part of that weight.", "The empty d shell of Ba is projected on for the shares, and not for the counts.", "The d shell of Ba is wide enough to take in part of the neighbours' states, so its weight in the filled states can be too high.", "These states are calculated without spin–orbit coupling, which would split Ba 5p and Bi 6p."], "structure": {"cell": {"a": 5.879, "c": 29.443}, "sites": [["Ba", "6c", 0, 0, 0.1311], ["Ba", "6c", 0, 0, 0.2851], ["Bi", "6c", 0, 0, 0.408], ["Ga", "3a", 0, 0, 0], ["Ga", "3b", 0, 0, 0.5], ["O", "18h", 0.1541, 0.8459, 0.4574], ["O", "18h", 0.1592, 0.8408, 0.0391]], "relaxed_in": "r²SCAN", "starting_structure": "a calculated one from the Alexandria database"}, "values": {"filled_shells": {"Ba 5p": {"electrons_per_atom": 5.9, "centre_eV": -10.63, "lower_mark_eV": -10.8, "upper_mark_eV": -10.1}, "Bi 6s": {"electrons_per_atom": 0.9, "centre_eV": -8.67, "lower_mark_eV": -9.6, "upper_mark_eV": -7.0}, "Bi 6p": {"electrons_per_atom": 1.1, "centre_eV": -3.86, "lower_mark_eV": -5.8, "upper_mark_eV": -2.1}, "Ga 4s": {"electrons_per_atom": 0.5, "centre_eV": -5.5, "lower_mark_eV": -9.0, "upper_mark_eV": -3.9}, "Ga 4p": {"electrons_per_atom": 0.7, "centre_eV": -3.3, "lower_mark_eV": -6.7, "upper_mark_eV": -1.8}, "O 2p": {"electrons_per_atom": 5.1, "centre_eV": -1.67, "lower_mark_eV": -4.6, "upper_mark_eV": -0.4}}, "shares_within_0.3_eV_of_the_valence_band_top_percent": {"O 2p": 97, "Ba 5d": 1, "the rest": 2}, "shares_within_0.3_eV_of_the_conduction_band_bottom_percent": {"O 2p": 41, "Bi 6s": 24, "Ga 4s": 11, "Bi 6p": 2, "Ba 5d": 1, "the rest": 21}, "shares_of_the_highest_filled_state_percent": {"O 2p": 99, "the rest": 1}, "shares_of_the_lowest_empty_state_percent": {"O 2p": 35, "Bi 6s": 25, "Ga 4s": 12, "Bi 6p": 3, "the rest": 25}}, "ground_state": {"method": "r²SCAN", "program": "our DFT code", "energy_above_hull_meV_per_atom": 43, "magnetic_order": "none"}, "notes_on_the_results": {"notes": ["The highest energy at which Ba 5p holds most of the states is −10.36 eV, and the next band begins 0.75 eV above that.", "The remaining notes are on the crystal's structure and ground state.", "At its size, the gap in r²SCAN is typically 20 to 40% too narrow, by our tests, and can be under half the real one."]}, "run_times": {"this_property": ["Our DFT code, r²SCAN single point with density of states, 2 runs (20 atoms, 5×5×5 k-mesh, 11×11×11 k-mesh for the density of states): 18 s each on 16 vCPUs (AMD EPYC).", "Of these, the runs added for the analysis of the shells (methods run: r²SCAN) used 4.8 vCPU-minutes.", "Of these, the runs added for the analysis of the band edges (methods run: r²SCAN) used 4.8 vCPU-minutes.", "A calculation may also rest on runs that weren't added for it."]}}